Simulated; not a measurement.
{"formula": "RbKRuCl6", "space_group": "P312", "property": "effective masses", "method": {"name": "r²SCAN+rVV10 without spin–orbit coupling or phonons, as the bare bands' conductivity masses, averaged over each edge's carriers at 300 K", "program": "The DFT code and BoltzTraP2 26.3.1"}, "notes": ["A carrier's mass is the harmonic mean over directions.", "The distance to the next band is the least at one k-point, among the states within 0.1 eV of the edge.", "The masses are averaged over magnetic domains.", "The moments are held in their order, which a real crystal may have lost at 300 K. Another order, even of nearly the same energy, can halve or double a heavy mass.", "Values are capped at 50 mₑ. A heavier mass is only rough, and the interpolation's noise can make it far too light.", "The remaining notes are on the crystal's structure and ground state.", "Without a U, the gap in r²SCAN+rVV10 of a compound with moments on an open d shell can be several times too narrow.", "r²SCAN+rVV10 can choose the wrong magnetic order, or give one to a crystal that really has none."], "caution": "Some of these results are doubtful; see the notes after them.", "values": {"electron_mass_mₑ": 24, "electron_masses_by_direction_mₑ": {"in the ab plane": 18, "along c": "over 50"}, "electron_density_of_states_mass_mₑ": 12, "effective_density_of_conduction_states_at_300_K_per_cm3": 9.8e+20, "distance_to_the_next_conduction_band_of_its_spin_eV": 0.03, "hole_mass_mₑ": 21, "hole_masses_by_direction_mₑ": {"in the ab plane": 17, "along c": 42}, "hole_density_of_states_mass_mₑ": 9.2, "effective_density_of_valence_states_at_300_K_per_cm3": 7e+20, "distance_to_the_next_valence_band_of_its_spin_eV": 0.55}, "structure": {"cell": {"a": 7.314, "c": 6.184}, "sites": [["Rb", "1a", 0, 0, 0], ["K", "1d", "1/3", "2/3", 0.5], ["Ru", "1f", "2/3", "1/3", 0.5], ["Cl", "6l", 0.4077, 0.0728, 0.7206]], "relaxed_in": "r²SCAN+rVV10", "starting_structure": "a calculated one from the Alexandria database"}, "ground_state": {"method": "r²SCAN+rVV10", "program": "dft", "energy_above_hull_meV_per_atom": 115, "magnetic_order": "antiferromagnetic"}, "notes_on_the_results": {"notes": ["Electrons: 17.5 mₑ in the ab plane and 100 along c, with a harmonic mean of 24.2. Their density-of-states mass, with all bands and valleys, is 11.5 mₑ. At the edge's own wavevector, the next band of its spin lies 0.04 eV higher. Among the states within 0.1 eV of the edge, that vertical distance falls to about 0.03 eV.", "The gap of these bands, 0.50 eV, is well under HSE06's, 1.88, so their edges may be other states than the real ones, or have other shapes.", "The magnetic cell is twice as large as the crystal's primitive cell. That folds the bands, so the next band can be the same one, brought from another wavevector.", "The remaining notes are on the crystal's structure and ground state.", "In its magnetic order, a distortion strains the crystal by up to 0.4% and shifts atoms by up to 0.03 Å, which is averaged out in the structure that is given.", "The ground state leaves out spin–orbit coupling, which is strong on Ru, and can change or remove the moments, and with them the order and any gap."], "on_the_method": {"known_error": "We have no test on magnets or on bands as narrow as its electrons' and holes', whose masses depend strongly on the functional, and whose real carriers often hop as small polarons."}}, "run_times": {"this_property": ["r²SCAN+rVV10 single point with band energies, 4 runs (18 atoms, 75 k-points, spin-polarised): from 21 s (bands at 33 k-points) to 86 s (bands at 320 k-points) on 16 vCPUs (AMD EPYC), summing to 3.6 min.", "BoltzTraP2, band interpolation and Boltzmann transport (18 atoms, 6 bands, 76 irreducible k-points): 4 s on 4 vCPUs (AMD EPYC).", "Together these used 58 vCPU-minutes."]}}